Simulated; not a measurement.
{"formula": "K4IBr3", "space_group": "Pm-3m", "property": "effective masses", "method": {"name": "r²SCAN+rVV10 without spin–orbit coupling or phonons, as the bare bands' conductivity masses, averaged over each edge's carriers at 300 K", "program": "The DFT code and BoltzTraP2 26.3.1", "known_error": "In our tests against HSE06 with spin–orbit coupling, r²SCAN's mean masses were 8% off for the electrons of 12 semiconductors and 13% off for the holes of nine, which were mostly too light."}, "notes": ["The distance to the next band is the least at one k-point, among the states within 0.1 eV of the edge.", "Spin–orbit coupling on its heavy atoms can change the masses markedly.", "Spin–orbit coupling splits a degenerate valence top, and in our tests on nine cubic crystals made the holes' density-of-states mass 1.8 times lighter.", "The remaining notes are on the crystal's structure and ground state.", "The gap of a halide in r²SCAN+rVV10 is typically 25 to 35% too narrow, by our tests.", "With spin–orbit coupling a gap in r²SCAN+rVV10 is usually too narrow, so it needn't be nearer the real one than the gap without."], "caution": "The crystal's structure or ground state is in some doubt; see the notes after the results.", "values": {"electron_mass_mₑ": 0.38, "electron_density_of_states_mass_mₑ": 0.37, "effective_density_of_conduction_states_at_300_K_per_cm3": 5.7e+18, "conduction_bottom_at": "Γ", "distance_to_the_next_conduction_band_eV": 0.98, "hole_mass_mₑ": 2.7, "hole_density_of_states_mass_mₑ": 4.8, "effective_density_of_valence_states_at_300_K_per_cm3": 2.7e+20, "valence_top_at": "Γ", "distance_to_the_next_valence_band_eV": 0.0}, "structure": {"cell": {"a": 6.678}, "sites": [["K", "1a", 0, 0, 0], ["K", "3c", 0, 0.5, 0.5], ["I", "1b", 0.5, 0.5, 0.5], ["Br", "3d", 0.5, 0, 0]], "relaxed_in": "r²SCAN+rVV10", "starting_structure": "a calculated one from the Open Quantum Materials Database"}, "ground_state": {"method": "r²SCAN+rVV10", "program": "dft", "energy_above_hull_meV_per_atom": 16, "magnetic_order": "none"}, "notes_on_the_results": {"notes": ["Three bands meet at the valence top, to within 5 meV.", "The remaining notes are on the crystal's structure and ground state.", "The crystal's relaxation began in space group Pm with 8 atoms in the primitive cell, and ended within 0.03 Å of the higher symmetry of space group Pm-3m.", "Another structure of this formula, one from Alexandria in space group Cmmm, lies 8 meV per atom below the crystal."]}, "run_times": {"this_property": ["r²SCAN+rVV10 single point with band energies, 6 runs (8 atoms, 36 k-points): from 9 s (bands at 153 k-points) to 28 s (bands at 320 k-points) on 16 vCPUs, summing to 95 s.", "BoltzTraP2, band interpolation and Boltzmann transport (8 atoms, 10 bands, 536 irreducible k-points): 24 s on 4 vCPUs (AMD EPYC).", "Together these used 27 vCPU-minutes."]}}